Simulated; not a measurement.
{"formula": "LiIrB", "space_group": "Fddd", "property": "surface energy and work function", "of": {"face": "(0 1 1)", "termination": "half a plane of Li, with Ir at 0.92 Å beneath it as cut"}, "method": {"name": "r²SCAN on a slab", "program": "dft", "known_error": "In our r²SCAN tests, work functions were 0.2 eV too low on average and up to 0.7 (37 faces of 16 crystals), and five elements' mean surface energies within 21% of measurement; compounds' are untested."}, "notes": ["The surface stress is rough: in our test on one face of a metal, it went from 0.8 to 1.9 N/m with the mesh and the thickness.", "The cut leaves half of one plane on each side, and a face that ends in a whole plane can have very different values.", "The slab is bare and stoichiometric. A learned potential (PET-OMat) chose its cut and starting positions, from which r²SCAN relaxed it. A reconstruction may have been missed, and no other thickness was tried.", "The values leave out spin–orbit coupling."], "values": {"surface_energy_J_per_m2": 1.69, "work_function_eV": 3.83, "tensile_surface_stress_averaged_over_directions_N_per_m": 1.2, "outer_atoms_move_out_from_slab_middle_A": {"Li": -0.06}}, "structure": {"origin_choice": 2, "cell": {"a": 6.131, "b": 9.184, "c": 10.444}, "sites": [["Li", "16c", 0, 0, 0], ["Ir", "16g", 0.125, 0.125, 0.4919], ["B", "16f", 0.125, 0.4487, 0.125]], "relaxed_in": "r²SCAN", "starting_structure": "a measured one from the Crystallography Open Database", "slab": {"atoms": 48, "thickness_A": 13.8, "surface_cell": {"a": 6.13, "b": 6.95, "gamma": 90.0}}}, "ground_state": {"method": "r²SCAN", "program": "dft", "energy_above_hull_meV_per_atom": 0, "magnetic_order": "none"}, "notes_on_the_results": {"notes": ["The cut breaks 9.4 Ir–B (2.13 Å), 9.4 Ir–Ir (2.77 to 2.78 Å), 9.4 Li–B (2.37 to 2.69 Å), 9.4 Li–Ir (2.57 to 2.88 Å) and 9.4 Li–Li (2.76 to 3.03 Å) bonds per nm², for the two new faces together.", "Another cut of this face gives 1.69 J/m², as the mean of its two sides."]}, "run_times": {"this_property": ["The learned potential PET-OMat, first guess at the structure, which DFT may not use (12 atoms): 10 s on 4 vCPUs (AMD EPYC).", "The learned potential PET-OMat, screening and relaxations of candidate slabs, 3 runs (at most 112 atoms): from 70 s (1 face) to 5.9 min (12 faces) on 16 vCPUs, summing to 8.4 min.", "r²SCAN relaxation in a fixed cell, 6 runs (cell with vacuum): from 45 s (24 atoms, 49 k-points, 7 steps) to 98 s (48 atoms, 36 k-points, 6 steps) on 16 vCPUs (Intel Xeon), summing to 6.4 min.", "r²SCAN single point, 9 runs: from 16 s (12 atoms, 1,300 k-points) to 1.9 min (48 atoms, 72 k-points, cell with vacuum) on 16 vCPUs (Intel Xeon), summing to 8.6 min.", "Together these used 6.3 vCPU-hours.", "These runs were for 6 cuts of its faces together."]}}